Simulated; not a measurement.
{"formula": "VBO4", "space_group": "I-4", "property": "piezoelectric response", "method": {"name": "r²SCAN, from the Berry phases and stresses of strained cells, the Born charges and the vibrations at Γ, at 0 K", "program": "dft", "known_error": "In our tests of r²SCAN on three crystals like wurtzite, d₃₃ was 2 to 20% from the measured one, and a soft crystal's coefficients, or those whose electrons' and atoms' parts largely cancel, can be much further off."}, "notes": ["The coefficients are the independent ones of one domain, in Voigt's notation, with x along a and y in the plane of a and b. e is for a held strain, and d for a free crystal. Both change sign in the inverted crystal.", "The remaining notes are on the crystal's structure and ground state.", "In our tests on thirteen oxides of pentavalent V, the gap in r²SCAN was from 13% narrower than the measured one to 30% wider, and more often wider."], "caution": "Some of these results are doubtful; see the notes after them.", "values": {"largest_longitudinal_e_C_per_m2": 0.28, "largest_longitudinal_d_pC_per_N": null, "largest_shear_d_pC_per_N": null, "size_of_hydrostatic_d_pC_per_N": 0.0, "largest_longitudinal_g_mV_m_per_N": 133, "largest_thickness_coupling_k2_percent": 2.1, "largest_shear_thickness_coupling_k2_percent": null, "largest_clamped_film_e31f_C_per_m2": 0.43, "largest_harvesting_figure_GPa": 2.8, "e_C_per_m2": {"e14": -0.14, "e15": 0.25, "e31": 0.12, "e36": -0.07}, "d_pC_per_N": null, "elastic_constants_GPa": {"C11": 67.9, "C12": -34.9, "C13": 11.8, "C33": 99.6, "C44": 12.9, "C66": 32.8, "C16": 1.1}}, "structure": {"cell": {"a": 4.823, "c": 7.226}, "sites": [["V", "2a", 0, 0, 0], ["B", "2c", 0, 0.5, 0.25], ["O", "8g", 0.0997, 0.2727, 0.1342]], "relaxed_in": "r²SCAN", "starting_structure": "a calculated one from the Materials Project"}, "ground_state": {"method": "r²SCAN", "program": "dft", "energy_above_hull_meV_per_atom": 17, "magnetic_order": "none"}, "notes_on_the_results": {"notes": ["Strain coefficients, for a free crystal, as calculated but too unsure to count: d₁₄ = −11.2, d₁₅ = 19.5, d₃₁ = 1.2 and d₃₆ = −2.1 pC/N.", "The longitudinal e is largest in size along (x, y, z) = (0.21, 0.79, 0.58), at −0.28 C/m². Of that, −0.49 comes from the electrons with the atoms held, and +0.21 from the atoms' shifts, to which the vibration at 855 cm⁻¹ (60% O, 25% V and 15% B, by kinetic energy) gives +0.25.", "A plate's most nearly longitudinal thickness vibration has a coupling k² of up to 2.1%, with the plate's normal along (x, y, z) = (0.30, 0.77, 0.57). Along it, the static permittivity with the cell held is 7.4, and the stiffness against stretching is 53 GPa. A shear thickness vibration's k² is too unsure to count as a result, since a small error in the forces would change it by more than a quarter.", "In a film that its substrate holds in the plane, the transverse coefficient e₃₁,f, which is the charge on its faces for a stretch in the plane, is up to 0.43 C/m² in size, with the film's normal along (x, y, z) = (0.27, 0.89, 0.37). With that normal, e₃₁,f is +0.43 C/m² for a stretch along (x, y, z) = (−0.06, −0.36, 0.93), against +0.06 for one across that. Of the +0.43, +0.59 comes from the electrons with the atoms held, and −0.16 from the atoms' shifts, to which the vibration at 855 cm⁻¹ (60% O, 25% V and 15% B, by kinetic energy) gives −0.48. The harvesting figure e₃₁,f²/ε is up to 2.8 GPa, with the normal along (x, y, z) = (0.29, 0.88, 0.37), where the film's relative permittivity is 7.5.", "The strain coefficients d are too unsure to count one by one, since together they would change by more than a quarter with C₁₁, C₂₂, … C₆₆ each 1 GPa stiffer and the vibrations stiffer by their likely error. Most of that change comes from the vibrations, the lowest of which is at 117 cm⁻¹. So stiffened, the largest longitudinal d would be 6.9 pC/N and the largest shear coefficient would be 16.3 pC/N. A plate's largest voltage coefficient g is less sensitive, and is 133 mV m/N in size, with the field along (x, y, z) = (0.22, 0.79, 0.58). The crystal isn't polar, so an equal pressure on all sides gives no polarisation.", "Those oversensitive figures came out as follows: the shear k² 9.4%, the largest longitudinal d 9.3 pC/N and the largest shear coefficient 22.5 pC/N.", "The remaining notes are on the crystal's structure and ground state.", "Learned potentials relaxed some other structures of this formula and put them higher, and DFT didn't calculate them, so one may still be lower."]}, "run_times": {"this_property": ["r²SCAN DFPT Γ-point phonons, permittivity and Born charges with their ground state (6 atoms, 5×5×5 k-mesh, further k-points of its own for the field's response): 10 s on 16 vCPUs (Intel Xeon).", "r²SCAN single point with Berry-phase polarisation, 5 runs (6 atoms, 5×5×5 k-mesh): 7 to 14 s each on 4 vCPUs (Intel Xeon), summing to 50 s.", "Together these used 6.0 vCPU-minutes."]}}